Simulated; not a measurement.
{"formula": "Sr3LaFe2O8", "space_group": "Amm2", "property": "magnetocrystalline anisotropy and orbital moments", "method": {"name": "r²SCAN with spin–orbit coupling, by second variation with a local stand-in for r²SCAN's exchange–correlation kernel in the spins' response", "program": "dft", "known_error": "On insulators with first-row d³ or high-spin d⁵ ions in our tests, it missed the measured anisotropy by up to 0.35 meV per magnetic atom."}, "notes": ["These values belong to the calculated collinear order, which may well not be the real one, and another order would have others.", "The finest k-mesh has 1,176 points, with 203 empty bands and a smearing of 0.1 eV.", "The remaining notes are on the crystal's structure and ground state.", "In our tests on oxides, the gap in r²SCAN with a U missed measured ones by 0.5 eV on average, and was about as often too wide as too narrow.", "r²SCAN+U can choose the wrong magnetic order, or give one to a crystal that really has none."], "caution": "Some of these results are doubtful; see the notes after them.", "structure": {"cell": {"a": 5.427, "b": 5.42, "c": 12.744}, "sites": [["Sr", "2a", 0, 0, 0], ["Sr", "2a", 0, 0, 0.2885], ["Sr", "2b", 0.5, 0, 0.4994], ["La", "2b", 0.5, 0, 0.7872], ["Fe", "2a", 0, 0, 0.6397], ["Fe", "2b", 0.5, 0, 0.145], ["O", "2a", 0, 0, 0.4856], ["O", "2a", 0, 0, 0.8031], ["O", "2b", 0.5, 0, 0.3087], ["O", "2b", 0.5, 0, 0.9682], ["O", "8f", 0.257, 0.247, 0.1451]], "relaxed_in": "r²SCAN+U (U = 2.5 eV on Fe)", "starting_structure": "a guess, made by putting other elements into another crystal's structure, and relaxing or resizing it with learned potentials"}, "values": {"anisotropy_constant_MJ_per_m3": null}, "ground_state": {"method": "r²SCAN+U", "program": "dft", "energy_above_hull_meV_per_atom": 7, "magnetic_order": "antiferromagnetic"}, "notes_on_the_results": {"notes": ["None of the figures below is given as a value, since r²SCAN loses the gap that the crystal has in its ground state.", "Spin–orbit coupling is added to the collinear state by second variation. In r²SCAN the spin moments within atomic spheres are Fe1 ±3.65, Fe2 ±3.36, O1 ±0.16, O2 ±0.09, O3 ±0.17, O4 ±0.10, O5 ±0.16 μB. This calculation leaves out the U, so its moments and gap differ from the ground state's.", "The easiest direction comes out as c. Spins along a cost 0.240 meV per magnetic atom more, and along b, the hardest, 0.248. The barrier between the first two is K = 0.41 MJ/m³, to within about 0.01 from the k-points and their smearing.", "Orbital moments within atomic spheres, in second variation, with the spins along c and then along a, and positive where parallel to the atom's spin: Fe1 0.011 and 0.012; Fe2 0.005 and 0.014; O5 0.003 and 0.001 μB.", "In the calculated order, spins are parallel out to 5.42 Å, and opposed in all of the Fe1–Fe2 pairs at 6.86 Å and in all of the Fe1–Fe1 pairs at 6.92 Å. An element's sites are numbered as they come in the structure. The real crystal's pattern can be another."]}, "run_times": {"this_property": ["r²SCAN single point with force-theorem magnetic anisotropy, 3 runs (28 atoms, spin-polarised): from 2.1 min (75 k-points) to 17 min (147 k-points, 1,176-point k-mesh for the non-self-consistent bands) on 16 vCPUs (AMD EPYC), summing to 22 min.", "pymatgen, Ewald sums of magnetic dipoles: 1 s on 4 vCPUs (Intel Xeon).", "Together these used 6.0 vCPU-hours."]}}